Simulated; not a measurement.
{"formula": "CrSb2", "space_group": "Pnnm", "property": "sound speeds, the Debye temperature, and rough estimates of the thermal conductivity", "method": {"name": "Christoffel's equation for sound, starting from the crystal as relaxed in revTPSS", "program": "VASP 6.6.1", "in_general": "The elastic constants, from strained cells in the ground state's own method, give the speeds and the Debye temperature. Cahill's model gives the conductivity of a glass, and Slack's formula a rough one for the crystal, with no scattering calculated and the anharmonicity guessed from Poisson's ratio. In our test on 51 measured crystals, with r²SCAN's elastic constants, Slack's was typically off by a factor of 2.6, either way. The ground state's own program gives the stresses. Our own scripts fit the elastic constants to them, and apply the published formulas."}, "structure": {"cell": {"a": 6.033, "b": 6.883, "c": 3.27}, "sites": [["Cr", "2a", 0, 0, 0], ["Sb", "4g", 0.1817, 0.3604, 0]], "relaxed_in": "revTPSS", "starting_structure": "a measured one from the Crystallography Open Database"}, "values": {"longitudinal_sound_speed_of_a_polycrystal_in_km/s": null, "shear_sound_speed_of_a_polycrystal_in_km/s": null, "Debye_mean_of_the_sound_speeds_in_km/s": null, "highest_sound_speed_in_any_direction_in_km/s": null, "lowest_sound_speed_in_any_direction_in_km/s": null, "acoustic_impedance_of_a_polycrystal_in_MRayl": null, "Debye_temperature_from_the_elastic_constants_in_K": null, "least_lattice_thermal_conductivity_at_300_K_by_Cahill's_model_in_W/(m_K)": null, "lattice_thermal_conductivity_at_300_K_by_Slack's_formula_in_W/(m_K)": null}, "notes_on_the_results": {"notes": ["Sound, from the elastic constants by VASP's revTPSS: not settled, since a strained cell's calculation failed."]}, "run_times": {"this_calculation": ["The learned potential PET-OMat, finite-difference Hessian to precondition DFT's relaxation, 6 runs (12 atoms): 7 to 8 s each on 4 vCPUs (Intel Xeon), summing to 45 s.", "VASP, revTPSS relaxation in a fixed cell for the elastic constants, 5 runs (12 atoms, 504 k-points, spin-polarised): from 57 min to 3.1 h (both of those: 3 steps) on 32 vCPUs (AMD EPYC), summing to 11 h.", "VASP, revTPSS relaxation in a fixed cell for the elastic constants, unfinished (12 atoms, 504 k-points, spin-polarised): 5.0 h on 32 vCPUs (AMD EPYC).", "Together these used 525 vCPU-hours."]}}